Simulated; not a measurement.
{"material": "amorphous Hf₀.₉Ga₀.₁O₁.₄₂N₀.₃₅ on GaP", "family": "amorphous insulators on silicon, germanium and other cubic channels", "design": {"channel": "GaP", "host": "Hf", "guest": "Ga", "share": 0.1, "nitrogen": 0.2}, "what": "one periodic stack of amorphous Hf₀.₉Ga₀.₁O₁.₄₂N₀.₃₅ and GaP(001), with two interfaces", "formula": "Ga52Hf39N18O69P40", "method": "A stack is periodic, with two abrupt interfaces on GaP(001), and has no native oxide, interlayer, hydrogen or fixed charge. Both of the channel's faces end in Ga. The insulator has just enough extra anions to take the electrons of the faces' cut bonds. The insulator was melted and quenched between the faces by the learned potential PET-MAD, with every mass set to 25 u, under restraints that keep the channel whole, its back bonds free of anions, the anions apart and the film unpolarised. Then r²SCAN relaxed it for up to about eight steps at one k-point, with the channel's inner planes held, and lined up the two sides by the potentials at their atoms. The insulator's edges are medians over 6 cells of the glass alone, which PET-MAD quenched and r²SCAN relaxed. They are from PBE0 with 1/ε∞ of exact exchange, in one snapshot of PET-MAD's zero-point and 300 K vibrations. The channel's edges are HSE06's at r²SCAN's lattice, with the valence edge raised as spin–orbit coupling raises r²SCAN's. The code is our DFT code, but for the channel's lattice and spin–orbit shift and the glass's ε∞, which are VASP's.", "check_against_measurements": {"summary": "This method failed its check, against internal photoemission from one group on 12 channels and photoemission from seven groups on silicon. Between channels, a change in the insulator's conduction edge over the channel's valence edge was 0.68 eV off (root mean square), where 0.5 was allowed and predicting no change gives 0.70. A change of insulator was 0.69 eV off for electrons, against 0.64, and 0.87 for holes, against 0.92. Without silica, both were about twice as far off as predicting no change. Against internal photoemission, the conduction edges of insulators other than silica lay 0.5 eV too low on silicon, on average, and 0.5 eV too high on germanium. Barriers for holes were 0.7 eV too high on average, and Al₂O₃'s and HfO₂'s on silicon 0.9 to 2.3 eV too high. Nine of the alloy channels weren't compared, SiGe among them. The channel's gap, which the barrier for electrons subtracts, is unchecked, as are the density, the permittivity and the bonds.", "properties": {}}, "caveats": ["The potential feels no long-range field, and it sets where the ions near the interface end up, and so the interface's dipole. Melting eight pairs again in r²SCAN moved their mean barriers by up to 0.7 eV, and the standard errors leave that out.", "A stack has a gap if r²SCAN gives it over 0.3 eV at its one k-point. The others are averaged in, and the mean is unsound if they are the majority.", "By our own rule, a cell is partly crystallised if its cations' strongest Bragg peak is over half a perfect crystal's. Glassy ones have 0.15 to 0.4 of it, and some lie between.", "The hybrid's gaps of these glasses can miss those of real films by about 2 eV either way. Silica's is 9.9 eV against a measured 8.9 (Afanas'ev and Stesmans, 2000)."], "this_stack": {"electron_barrier_ev": 0.826, "hole_barrier_ev": 1.685, "r2scan_gap_at_one_k_point_ev": 2.303}, "mean_of_all_stacks": {"electron_barrier_ev": 0.871, "hole_barrier_ev": 1.639, "percent_with_a_gap": 100.0}, "partly_crystallised": false, "strongest_bragg_peak_of_the_cations": 0.21, "mean_atom_of_the_channel_faces": {"bonds_to_insulator_anions": 2.062, "bonds_to_insulator_cations": 0.062, "bonds_along_the_face": 0.0, "share_with_under_four_bonds": 0.0}, "largest_force_left_ev_angstrom": 0.109, "quench_ps": 13.8, "structure_from_learned_potential": {"lattice_angstrom": [[10.9, 0.0, 0.0], [0.0, 10.9, 0.0], [0.0, 0.0, 29.665]], "sites_fractional": [["Ga", 0.9468, 0.9737, 0.457], ["Ga", 0.2634, 0.2788, 0.4559], ["Ga", 0.0167, 0.4894, 0.4613], ["Ga", 0.2092, 0.7095, 0.4648], ["Ga", 0.5268, 0.0144, 0.4579], ["Ga", 0.7373, 0.2446, 0.4562], ["Ga", 0.4983, 0.533, 0.4677], ["Ga", 0.7475, 0.7541, 0.4562], ["P", 0.1261, 0.3756, 0.4085], ["P", 0.3687, 0.1189, 0.419], ["P", 0.1079, 0.8626, 0.4187], ["P", 0.3701, 0.6363, 0.4162], ["P", 0.6175, 0.3878, 0.4175], ["P", 0.867, 0.1261, 0.4106], ["P", 0.6208, 0.872, 0.4099], ["P", 0.8818, 0.6219, 0.4164], ["Ga", 0.9986, 0.2471, 0.3661], ["Ga", 0.2421, 0.9934, 0.3713], ["Ga", 0.9971, 0.7453, 0.3673], ["Ga", 0.2552, 0.5046, 0.3671], ["Ga", 0.4989, 0.2514, 0.3707], ["Ga", 0.7469, 0.9981, 0.3654], ["Ga", 0.4952, 0.7492, 0.3663], ["Ga", 0.75, 0.4995, 0.37], ["P", 0.125, 0.125, 0.3215], ["P", 0.375, 0.375, 0.3215], ["P", 0.125, 0.625, 0.3215], ["P", 0.375, 0.875, 0.3215], ["P", 0.625, 0.125, 0.3215], ["P", 0.875, 0.375, 0.3215], ["P", 0.625, 0.625, 0.3215], ["P", 0.875, 0.875, 0.3215], ["Ga", 0.0, 0.0, 0.2756], ["Ga", 0.25, 0.25, 0.2756], ["Ga", 0.0, 0.5, 0.2756], ["Ga", 0.25, 0.75, 0.2756], ["Ga", 0.5, 0.0, 0.2756], ["Ga", 0.75, 0.25, 0.2756], ["Ga", 0.5, 0.5, 0.2756], ["Ga", 0.75, 0.75, 0.2756], ["P", 0.125, 0.375, 0.2296], ["P", 0.375, 0.125, 0.2296], ["P", 0.125, 0.875, 0.2296], ["P", 0.375, 0.625, 0.2296], ["P", 0.625, 0.375, 0.2296], ["P", 0.875, 0.125, 0.2296], ["P", 0.625, 0.875, 0.2296], ["P", 0.875, 0.625, 0.2296], ["Ga", 0.0, 0.25, 0.1837], ["Ga", 0.25, 0.0, 0.1837], ["Ga", 0.0, 0.75, 0.1837], ["Ga", 0.25, 0.5, 0.1837], ["Ga", 0.5, 0.25, 0.1837], ["Ga", 0.75, 0.0, 0.1837], ["Ga", 0.5, 0.75, 0.1837], ["Ga", 0.75, 0.5, 0.1837], ["P", 0.125, 0.125, 0.1378], ["P", 0.375, 0.375, 0.1378], ["P", 0.125, 0.625, 0.1378], ["P", 0.375, 0.875, 0.1378], ["P", 0.625, 0.125, 0.1378], ["P", 0.875, 0.375, 0.1378], ["P", 0.625, 0.625, 0.1378], ["P", 0.875, 0.875, 0.1378], ["Ga", 0.9973, 0.9989, 0.091], ["Ga", 0.2519, 0.2517, 0.0928], ["Ga", 0.0038, 0.5012, 0.0913], ["Ga", 0.2445, 0.7501, 0.0875], ["Ga", 0.501, 0.0001, 0.0923], ["Ga", 0.7473, 0.2521, 0.0926], ["Ga", 0.5023, 0.5007, 0.0887], ["Ga", 0.7476, 0.7528, 0.0911], ["P", 0.1411, 0.3835, 0.0463], ["P", 0.372, 0.1233, 0.0485], ["P", 0.1118, 0.8773, 0.0395], ["P", 0.378, 0.6269, 0.0371], ["P", 0.6227, 0.3658, 0.043], ["P", 0.876, 0.1325, 0.0471], ["P", 0.6335, 0.8904, 0.0435], ["P", 0.8669, 0.6183, 0.0473], ["Ga", 0.0095, 0.2577, 0.005], ["Ga", 0.2336, 0.0241, 0.9997], ["Ga", 0.9746, 0.744, 0.9984], ["Ga", 0.2854, 0.4678, 0.991], ["Ga", 0.5019, 0.2297, 0.9977], ["Ga", 0.7338, 0.0548, 0.9944], ["Ga", 0.4776, 0.7951, 0.0015], ["Ga", 0.7731, 0.4638, 0.9994], ["N", 0.6473, 0.173, 0.829], ["N", 0.5995, 0.1238, 0.9587], ["Hf", 0.2963, 0.0494, 0.8429], ["O", 0.81, 0.5906, 0.7906], ["Hf", 0.41, 0.7828, 0.5524], ["Hf", 0.7207, 0.167, 0.898], ["O", 0.3652, 0.117, 0.9073], ["N", 0.4162, 0.1068, 0.796], ["N", 0.5678, 0.3401, 0.6594], ["N", 0.0165, 0.6349, 0.626], ["Hf", 0.3032, 0.3511, 0.6449], ["Hf", 0.015, 0.741, 0.8961], ["N", 0.1355, 0.577, 0.4998], ["Hf", 0.0399, 0.2893, 0.8259], ["Hf", 0.0135, 0.4758, 0.9329], ["O", 0.1675, 0.4402, 0.8183], ["Hf", 0.2739, 0.5141, 0.8674], ["Hf", 0.0132, 0.0864, 0.9138], ["N", 0.7942, 0.9778, 0.7858], ["Hf", 0.5243, 0.9807, 0.6527], ["O", 0.064, 0.3422, 0.7523], ["Hf", 0.1377, 0.9726, 0.5432], ["Hf", 0.5974, 0.2886, 0.596], ["N", 0.4158, 0.9114, 0.8611], ["Hf", 0.7945, 0.9718, 0.7138], ["Hf", 0.0096, 0.95, 0.7975], ["O", 0.0529, 0.1019, 0.5815], ["N", 0.6364, 0.1265, 0.4855], ["O", 0.5933, 0.8113, 0.7948], ["Hf", 0.783, 0.506, 0.5211], ["Hf", 0.9913, 0.2462, 0.5276], ["O", 0.0507, 0.5871, 0.7482], ["O", 0.9341, 0.8143, 0.8374], ["O", 0.3498, 0.7599, 0.7754], ["O", 0.7692, 0.2281, 0.6227], ["O", 0.9171, 0.3481, 0.6843], ["O", 0.8646, 0.5865, 0.6946], ["Hf", 0.0391, 0.1896, 0.7115], ["Ga", 0.2991, 0.7892, 0.838], ["O", 0.6418, 0.9857, 0.8827], ["O", 0.1932, 0.4623, 0.5936], ["N", 0.8715, 0.3565, 0.8109], ["Hf", 0.7331, 0.2653, 0.6886], ["O", 0.5289, 0.8983, 0.5149], ["Hf", 0.4994, 0.6412, 0.7929], ["O", 0.4, 0.5201, 0.66], ["O", 0.7951, 0.9353, 0.5879], ["O", 0.5622, 0.8038, 0.9451], ["N", 0.1327, 0.153, 0.9651], ["O", 0.3787, 0.5182, 0.7619], ["O", 0.0663, 0.654, 0.9563], ["O", 0.5109, 0.2859, 0.7509], ["O", 0.7092, 0.3466, 0.8912], ["O", 0.3093, 0.3276, 0.7144], ["O", 0.472, 0.8472, 0.6107], ["Hf", 0.6754, 0.0129, 0.5366], ["Hf", 0.5709, 0.9896, 0.8196], ["Hf", 0.5168, 0.4451, 0.7131], ["O", 0.1296, 0.2745, 0.6553], ["O", 0.1527, 0.1516, 0.8657], ["O", 0.663, 0.6165, 0.4862], ["Hf", 0.025, 0.4349, 0.6357], ["O", 0.8884, 0.8271, 0.6628], ["Ga", 0.2752, 0.6342, 0.6536], ["O", 0.844, 0.0761, 0.9431], ["O", 0.8184, 0.8889, 0.4886], ["O", 0.8943, 0.6312, 0.5466], ["O", 0.1775, 0.2963, 0.5128], ["O", 0.1749, 0.5011, 0.6784], ["Hf", 0.2497, 0.2648, 0.9201], ["O", 0.4203, 0.5975, 0.5277], ["O", 0.8126, 0.7835, 0.7374], ["Hf", 0.7118, 0.6941, 0.6869], ["O", 0.0357, 0.8322, 0.5657], ["N", 0.3953, 0.311, 0.5805], ["O", 0.9304, 0.0685, 0.6736], ["O", 0.5764, 0.6231, 0.7256], ["Ga", 0.8067, 0.1626, 0.8004], ["O", 0.3667, 0.9185, 0.9749], ["Hf", 0.7705, 0.484, 0.8507], ["O", 0.8951, 0.1421, 0.8613], ["Hf", 0.3785, 0.1521, 0.726], ["O", 0.6908, 0.6752, 0.8599], ["N", 0.1936, 0.9197, 0.8086], ["O", 0.059, 0.3282, 0.8941], ["Hf", 0.5122, 0.2985, 0.8181], ["N", 0.9093, 0.3784, 0.9755], ["O", 0.6906, 0.5629, 0.9587], ["Hf", 0.1093, 0.6597, 0.5647], ["O", 0.5842, 0.4725, 0.8151], ["O", 0.4063, 0.9628, 0.709], ["O", 0.0274, 0.1314, 0.7849], ["O", 0.8384, 0.177, 0.7376], ["O", 0.4037, 0.6368, 0.8511], ["O", 0.0545, 0.067, 0.4945], ["Hf", 0.8886, 0.4627, 0.7488], ["N", 0.2206, 0.4651, 0.931], ["Hf", 0.2001, 0.4726, 0.7485], ["Hf", 0.4834, 0.9746, 0.9236], ["O", 0.0672, 0.9209, 0.9058], ["O", 0.667, 0.415, 0.5561], ["O", 0.2017, 0.0875, 0.7247], ["O", 0.3741, 0.3205, 0.9706], ["O", 0.3817, 0.3925, 0.478], ["O", 0.2719, 0.7002, 0.5959], ["O", 0.8693, 0.7912, 0.9474], ["O", 0.0454, 0.8768, 0.7375], ["O", 0.1773, 0.6878, 0.8661], ["Hf", 0.2508, 0.8856, 0.7389], ["N", 0.5667, 0.0918, 0.5896], ["O", 0.7166, 0.6741, 0.6203], ["O", 0.304, 0.0156, 0.5619], ["O", 0.3836, 0.1487, 0.6535], ["N", 0.8885, 0.3718, 0.4882], ["O", 0.6508, 0.8705, 0.6823], ["Hf", 0.7763, 0.7715, 0.8042], ["O", 0.2476, 0.8116, 0.5172], ["O", 0.7111, 0.4153, 0.7283], ["N", 0.9081, 0.5743, 0.889], ["O", 0.8358, 0.1395, 0.5413], ["O", 0.6515, 0.0911, 0.6929], ["O", 0.3664, 0.3442, 0.8626], ["Ga", 0.3944, 0.1359, 0.586], ["Hf", 0.3035, 0.4344, 0.5376], ["Hf", 0.7146, 0.7087, 0.9259], ["O", 0.9663, 0.3557, 0.5798], ["Hf", 0.8648, 0.757, 0.5989], ["O", 0.2059, 0.7535, 0.6911], ["Hf", 0.0083, 0.7119, 0.6955], ["Hf", 0.8836, 0.0888, 0.6065]]}, "structure_after_r2scan": {"lattice_angstrom": [[10.9, 0.0, 0.0], [0.0, 10.9, 0.0], [0.0, 0.0, 29.665]], "sites_fractional": [["Ga", 0.9489, 0.9725, 0.458], ["Ga", 0.2658, 0.2785, 0.4562], ["Ga", 0.0166, 0.4875, 0.4618], ["Ga", 0.2084, 0.7073, 0.4652], ["Ga", 0.5298, 0.0161, 0.4587], ["Ga", 0.7421, 0.2459, 0.4581], ["Ga", 0.498, 0.5325, 0.4688], ["Ga", 0.7488, 0.753, 0.4568], ["P", 0.127, 0.3746, 0.4088], ["P", 0.3708, 0.1187, 0.4193], ["P", 0.1082, 0.8615, 0.4188], ["P", 0.3703, 0.6359, 0.4167], ["P", 0.6189, 0.3871, 0.4183], ["P", 0.869, 0.1256, 0.4113], ["P", 0.6219, 0.8721, 0.4106], ["P", 0.8825, 0.6215, 0.4163], ["Ga", 0.9991, 0.247, 0.3662], ["Ga", 0.2427, 0.9934, 0.3714], ["Ga", 0.997, 0.7454, 0.3671], ["Ga", 0.2552, 0.5046, 0.3674], ["Ga", 0.5, 0.2519, 0.371], ["Ga", 0.7477, 0.9984, 0.3659], ["Ga", 0.4952, 0.7493, 0.3667], ["Ga", 0.7498, 0.4992, 0.37], ["P", 0.125, 0.125, 0.3215], ["P", 0.375, 0.375, 0.3215], ["P", 0.125, 0.625, 0.3215], ["P", 0.375, 0.875, 0.3215], ["P", 0.625, 0.125, 0.3215], ["P", 0.875, 0.375, 0.3215], ["P", 0.625, 0.625, 0.3215], ["P", 0.875, 0.875, 0.3215], ["Ga", 0.0, 0.0, 0.2756], ["Ga", 0.25, 0.25, 0.2756], ["Ga", 0.0, 0.5, 0.2756], ["Ga", 0.25, 0.75, 0.2756], ["Ga", 0.5, 0.0, 0.2756], ["Ga", 0.75, 0.25, 0.2756], ["Ga", 0.5, 0.5, 0.2756], ["Ga", 0.75, 0.75, 0.2756], ["P", 0.125, 0.375, 0.2296], ["P", 0.375, 0.125, 0.2296], ["P", 0.125, 0.875, 0.2296], ["P", 0.375, 0.625, 0.2296], ["P", 0.625, 0.375, 0.2296], ["P", 0.875, 0.125, 0.2296], ["P", 0.625, 0.875, 0.2296], ["P", 0.875, 0.625, 0.2296], ["Ga", 0.0, 0.25, 0.1837], ["Ga", 0.25, 0.0, 0.1837], ["Ga", 0.0, 0.75, 0.1837], ["Ga", 0.25, 0.5, 0.1837], ["Ga", 0.5, 0.25, 0.1837], ["Ga", 0.75, 0.0, 0.1837], ["Ga", 0.5, 0.75, 0.1837], ["Ga", 0.75, 0.5, 0.1837], ["P", 0.125, 0.125, 0.1378], ["P", 0.375, 0.375, 0.1378], ["P", 0.125, 0.625, 0.1378], ["P", 0.375, 0.875, 0.1378], ["P", 0.625, 0.125, 0.1378], ["P", 0.875, 0.375, 0.1378], ["P", 0.625, 0.625, 0.1378], ["P", 0.875, 0.875, 0.1378], ["Ga", 0.9991, 0.9969, 0.0912], ["Ga", 0.2541, 0.2499, 0.0929], ["Ga", 0.0052, 0.4997, 0.0912], ["Ga", 0.246, 0.7484, 0.0876], ["Ga", 0.5025, 0.9988, 0.0924], ["Ga", 0.7488, 0.2512, 0.0926], ["Ga", 0.5029, 0.5, 0.0887], ["Ga", 0.7488, 0.7515, 0.0911], ["P", 0.1436, 0.3815, 0.0463], ["P", 0.3747, 0.1217, 0.0484], ["P", 0.1138, 0.8745, 0.0397], ["P", 0.3788, 0.6245, 0.0372], ["P", 0.6245, 0.365, 0.043], ["P", 0.8785, 0.1307, 0.0476], ["P", 0.6354, 0.8891, 0.0437], ["P", 0.8685, 0.6167, 0.0474], ["Ga", 0.0132, 0.2542, 0.0051], ["Ga", 0.2365, 0.0213, 0.9999], ["Ga", 0.9783, 0.7399, 0.998], ["Ga", 0.288, 0.4644, 0.9907], ["Ga", 0.5057, 0.2271, 0.9976], ["Ga", 0.7374, 0.0515, 0.9948], ["Ga", 0.478, 0.7934, 0.0022], ["Ga", 0.7771, 0.4619, 0.9996], ["N", 0.6516, 0.17, 0.8301], ["N", 0.6038, 0.1211, 0.9591], ["Hf", 0.3042, 0.0455, 0.8432], ["O", 0.8117, 0.5834, 0.7905], ["Hf", 0.4101, 0.7832, 0.5529], ["Hf", 0.7259, 0.1629, 0.8988], ["O", 0.3702, 0.1119, 0.9078], ["N", 0.424, 0.1019, 0.7962], ["N", 0.5724, 0.3348, 0.6593], ["N", 0.0222, 0.6325, 0.6264], ["Hf", 0.3055, 0.3438, 0.6448], ["Hf", 0.0219, 0.7358, 0.8957], ["N", 0.1355, 0.5738, 0.5], ["Hf", 0.0438, 0.2833, 0.8265], ["Hf", 0.0182, 0.471, 0.9329], ["O", 0.1707, 0.4333, 0.8191], ["Hf", 0.2798, 0.5086, 0.867], ["Hf", 0.0176, 0.0836, 0.914], ["N", 0.7882, 0.9717, 0.7873], ["Hf", 0.5314, 0.9711, 0.653], ["O", 0.0685, 0.3353, 0.7529], ["Hf", 0.1409, 0.9702, 0.5442], ["Hf", 0.6009, 0.2836, 0.596], ["N", 0.4223, 0.9062, 0.8616], ["Hf", 0.7974, 0.9649, 0.7146], ["Hf", 0.0201, 0.9434, 0.7991], ["O", 0.0579, 0.0983, 0.5827], ["N", 0.6407, 0.1259, 0.4869], ["O", 0.5981, 0.8027, 0.7959], ["Hf", 0.7848, 0.5056, 0.5218], ["Hf", 0.9946, 0.2441, 0.5281], ["O", 0.0548, 0.582, 0.7497], ["O", 0.9404, 0.8074, 0.837], ["O", 0.3552, 0.754, 0.7758], ["O", 0.7721, 0.2238, 0.6232], ["O", 0.9202, 0.3409, 0.6851], ["O", 0.8732, 0.5796, 0.6945], ["Hf", 0.0427, 0.1832, 0.7121], ["Ga", 0.3076, 0.7841, 0.8384], ["O", 0.6473, 0.9819, 0.8835], ["O", 0.1978, 0.4564, 0.5949], ["N", 0.8754, 0.3511, 0.8115], ["Hf", 0.736, 0.259, 0.6889], ["O", 0.532, 0.8966, 0.5151], ["Hf", 0.505, 0.6343, 0.793], ["O", 0.3998, 0.5119, 0.6603], ["O", 0.7981, 0.9329, 0.5894], ["O", 0.5652, 0.8001, 0.9463], ["N", 0.1374, 0.1486, 0.9657], ["O", 0.3818, 0.5097, 0.7636], ["O", 0.0707, 0.6492, 0.9564], ["O", 0.5197, 0.2782, 0.7499], ["O", 0.717, 0.3423, 0.8927], ["O", 0.3163, 0.323, 0.7147], ["O", 0.4798, 0.8384, 0.611], ["Hf", 0.6802, 0.0074, 0.5369], ["Hf", 0.5814, 0.9842, 0.8197], ["Hf", 0.5183, 0.4386, 0.7128], ["O", 0.1323, 0.2698, 0.6569], ["O", 0.1569, 0.1446, 0.8655], ["O", 0.6656, 0.6155, 0.4869], ["Hf", 0.0265, 0.4315, 0.6373], ["O", 0.8948, 0.8223, 0.6638], ["Ga", 0.2759, 0.6267, 0.6533], ["O", 0.8502, 0.0758, 0.9445], ["O", 0.8202, 0.887, 0.4896], ["O", 0.8977, 0.629, 0.5474], ["O", 0.1796, 0.2947, 0.5131], ["O", 0.1749, 0.4966, 0.6797], ["Hf", 0.2552, 0.2601, 0.9201], ["O", 0.4214, 0.5961, 0.5276], ["O", 0.8192, 0.7767, 0.7382], ["Hf", 0.7181, 0.685, 0.6881], ["O", 0.0383, 0.8313, 0.5667], ["N", 0.3982, 0.3037, 0.5803], ["O", 0.9332, 0.0633, 0.6743], ["O", 0.5789, 0.6161, 0.7255], ["Ga", 0.8103, 0.1563, 0.8012], ["O", 0.3694, 0.9158, 0.9752], ["Hf", 0.7746, 0.4782, 0.8513], ["O", 0.8992, 0.137, 0.8615], ["Hf", 0.3838, 0.1463, 0.7252], ["O", 0.6978, 0.6704, 0.8608], ["N", 0.2014, 0.9149, 0.8089], ["O", 0.0633, 0.3193, 0.8954], ["Hf", 0.5157, 0.2915, 0.8171], ["N", 0.9132, 0.3762, 0.9761], ["O", 0.6954, 0.5613, 0.9587], ["Hf", 0.1117, 0.6594, 0.5645], ["O", 0.5891, 0.4653, 0.8157], ["O", 0.4105, 0.9564, 0.7083], ["O", 0.0294, 0.1245, 0.7853], ["O", 0.8406, 0.171, 0.7387], ["O", 0.4106, 0.6306, 0.8517], ["O", 0.0578, 0.0645, 0.4954], ["Hf", 0.892, 0.4562, 0.7494], ["N", 0.2256, 0.4614, 0.9304], ["Hf", 0.2031, 0.4665, 0.7491], ["Hf", 0.4883, 0.9703, 0.9242], ["O", 0.0689, 0.9176, 0.9049], ["O", 0.6711, 0.411, 0.5561], ["O", 0.2073, 0.0833, 0.7257], ["O", 0.377, 0.3176, 0.9708], ["O", 0.3835, 0.3909, 0.4785], ["O", 0.2752, 0.6967, 0.5962], ["O", 0.873, 0.7874, 0.9477], ["O", 0.0522, 0.8722, 0.7388], ["O", 0.1835, 0.6836, 0.8661], ["Hf", 0.2572, 0.8791, 0.7388], ["N", 0.5713, 0.0849, 0.5909], ["O", 0.7241, 0.667, 0.6218], ["O", 0.3102, 0.0018, 0.5641], ["O", 0.3851, 0.1446, 0.6535], ["N", 0.8895, 0.3698, 0.4889], ["O", 0.657, 0.8617, 0.6832], ["Hf", 0.7815, 0.764, 0.8047], ["O", 0.2456, 0.8076, 0.5175], ["O", 0.7153, 0.4111, 0.7279], ["N", 0.9149, 0.5689, 0.8887], ["O", 0.8408, 0.1365, 0.5419], ["O", 0.6556, 0.0833, 0.6929], ["O", 0.3701, 0.3374, 0.8625], ["Ga", 0.3993, 0.1276, 0.5868], ["Hf", 0.3063, 0.4305, 0.5387], ["Hf", 0.7176, 0.7074, 0.9264], ["O", 0.9714, 0.3508, 0.5812], ["Hf", 0.8699, 0.7539, 0.6004], ["O", 0.2111, 0.7467, 0.6918], ["Hf", 0.0145, 0.7076, 0.6968], ["Hf", 0.8881, 0.0857, 0.607]]}, "definitions": "The barrier for holes is the channel's valence edge less the insulator's, and that for electrons is the insulator's conduction edge less the channel's. By our own rule, the glass's valence edge passes over one filled level for every 20 anions, which in oxides usually puts it 0.2 to 0.7 eV under the highest, and with nitrogen can put it further. Its conduction edge passes over up to as many empty levels that are spread over fewer than ten atoms.", "run_times": ["r²SCAN and HSE06 on the channel's crystal in our DFT code (8 atoms): 15 s on 16 vCPUs (AMD EPYC).", "melt, quench and vibrations of the glass with PET-MAD, 6 runs (108 atoms): 1,229 to 2,431 s each on 4 vCPUs (AMD EPYC, Intel Xeon).", "r²SCAN relaxation of the glass in our DFT code, 6 runs (108 atoms): 190 to 1,023 s each on 16 vCPUs (AMD EPYC, Intel Xeon).", "levels of the glass in our DFT code, once with HSE06 and twice with dielectric-dependent PBE0, 6 runs (108 atoms): 527 to 1,532 s each on 16 vCPUs (AMD EPYC, Intel Xeon).", "melt and quench of the insulator on the channel with PET-MAD, 10 runs (218 atoms): 523 to 1,389 s each on 16 vCPUs (AMD EPYC, Intel Xeon).", "r²SCAN relaxation of the stack in our DFT code, 10 runs (218 atoms): 159 to 808 s each on 16 vCPUs (Intel Xeon)."]}